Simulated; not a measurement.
{"formula": "HfAuZn3", "space_group": "Pnma", "property": "Mössbauer parameters", "of": {"nucleus": "197Au"}, "method": {"name": "r²SCAN", "program": "dft", "known_error": "Those of linear gold(I) were 11 to 38% too small, and those of square-planar gold(III) up to 1.9 mm/s off, most of all where the measured one is near zero."}, "notes": ["Spin–orbit coupling is left out, which can move the gradients at and beside Hf and Au. In our tests it moved some heavy elements' by next to nothing, and Bi's in Bi₂Se₃ by over half.", "The line was fitted to shifts from −1.47 to +2.45 mm/s, so one outside that range may be further off."], "values": {"sites": {"Au": {"isomer_shift_mm_per_s": null, "quadrupole_splitting_mm_per_s": 2.52, "Vzz_1e21_V_per_m2": 22.1, "asymmetry": 0.68, "Vzz_axis": "along b"}}}, "structure": {"cell": {"a": 8.866, "b": 3.143, "c": 11.981}, "sites": [["Hf", "4c", 0.1444, 0.25, 0.02], ["Au", "4c", 0.1251, 0.25, 0.636], ["Zn", "4c", 0.1081, 0.25, 0.4162], ["Zn", "4c", 0.377, 0.25, 0.3208], ["Zn", "4c", 0.3879, 0.25, 0.7302]], "relaxed_in": "r²SCAN", "starting_structure": "a calculated one from the Alexandria database"}, "ground_state": {"method": "r²SCAN", "program": "dft", "energy_above_hull_meV_per_atom": 80, "magnetic_order": "none"}, "notes_on_the_results": {"notes": ["The parameters are for atoms at rest. Velocities are for the γ ray of 77.3 keV. The splitting has the sign of eQVzz, for the ground level's tabulated quadrupole moment Q of +547 mb (Stone, IAEA, INDC(NDS)-0833, 2021).", "At Au the isomer shift comes out as +4.03 mm/s.", "By Löwdin's projections in the DFT code, Au's d orbitals hold 9.71 electrons, and dxy + dx²−y² − (dxz + dyz)/2 − dz² is −0.03, with z along the axis of Vzz. These counts move charge from anions to cations, so they compare only between sites with like neighbours, and to about 0.03 electron. A positive imbalance makes Vzz more positive, but uneven p orbitals, which aren't counted, often outweigh it.", "The isomer shift is against a source in Pt, from the density at the nucleus by a straight line that is fitted to the measured shifts of 12 sites. It misses those by nearly a fifth of their range, so the shift isn't given as a value."]}, "run_times": {"this_property": ["r²SCAN single point with electric field gradients (20 atoms, 560 k-points): 68 s on 16 vCPUs (Intel Xeon).", "r²SCAN single point with electric field gradients on a coarser k-mesh as a check (20 atoms, 264 k-points): 78 s on 4 vCPUs (Intel Xeon).", "r²SCAN single point (20 atoms, 264 k-points): 43 s on 16 vCPUs (Intel Xeon).", "Together these used 35 vCPU-minutes."]}}